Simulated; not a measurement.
{"material": "amorphous SiO₂/largely crystalline HfO₂ with an oxide layer of 50% B and 50% Mo", "family": "dipole layers between amorphous silica and largely crystalline hafnia", "design": {"dopant": "Mo", "codopant": "B", "share": 50}, "added_cations_1e14_per_cm2": {"B": 3.63, "Mo": 3.63}, "method": "Learned potentials made this structure. NEP89 quenched the two films, and PET-MAD relaxed them, and then, with every mass set to 25 u, melted the middle of the stack at 5000 K, held it at 3200 K for 4.5 ps, cooled it to 1400 K in 9 ps and then to 100 K, and relaxed it. r²SCAN at 500 eV (PAW, Γ point, dipole correction) then relaxed it for up to 12 steps, towards 0.12 eV/Å. Atoms tagged 0 stayed where the potentials put them, and those tagged 2 moved as one body. The undoped stacks' and crystalline oxides' values were calculated beforehand in the DFT code, with the same PAW files. A threshold shift is the vacuum step of a blank, which is the same stack with a layer of HfO₂, less this stack's.", "check_against_measurements": "This method missed its check: for six elements, differences between mean shifts were 0.32 V off, where 0.25 was allowed and predicting no change gives 0.44. That supports a large change's direction, and not its size. The other quantities are unchecked. No measured shift was compared for B. No measured shift was compared for Mo.", "limits": "There is no silicon channel, gate metal or fixed charge, and the layer was put at the interface by hand. The potentials have no explicit long-range electrostatics. PET-MAD's energies favour large dipoles more than r²SCAN's do, so it probably exaggerates differences between layers. The slab's free faces can set its gap. The melt's height is fixed by an assumed volume for each oxide, which the added thickness mostly repeats.", "note": "This is one small glass. Its step scatters from glass to glass by 0.6 to 1.2 V, depending on the layer, so only the mean of many is a prediction. A state's shares are as the DFT code divides it among the atoms, and another division would give other shares.", "zero_of_the_shifts": "The blank only adds HfO₂ to HfO₂, which should shift nothing, yet its vacuum step lies 0.26 ± 0.05 V from that of the stack with no layer, for an unknown cause. So the zero of these shifts is unsure by about that much, and those from the blank were mostly more negative than the measured ones. This layer's mean shift is negative from the blank and positive from the stack with no layer, so the calculation doesn't show which way it moves a threshold.", "threshold_shift_of_all_cells_V": {"mean": -0.224, "standard_error": 0.072, "cells": 122, "mean_from_the_stack_with_no_layer": 0.048}, "r2SCAN": {"vacuum_step_hafnia_less_silica_eV": -0.869, "slab_gap_eV": 2.558, "highest_filled_state_shares": {"O": 0.94, "Si": 0.0, "Hf": 0.05, "B": 0.0, "Mo": 0.0}, "lowest_empty_state_shares": {"O": 0.34, "Si": 0.0, "Hf": 0.03, "B": 0.02, "Mo": 0.6}, "threshold_shift_V": 0.095, "largest_force_left_eV_per_angstrom": 0.045, "dopants": {"B": {"effective_coordination_number": 3.22, "oxygen_bond_angstrom": 1.404, "share_of_its_oxygens_on_Si": 0.0, "share_of_its_oxygens_on_Hf": 0.67}, "Mo": {"effective_coordination_number": 4.06, "oxygen_bond_angstrom": 1.802, "share_of_its_oxygens_on_Si": 0.0, "share_of_its_oxygens_on_Hf": 0.56}}, "Si_O_Si_bridges": 48, "oxygens_on_one_Si": 0, "O_O_bonds": 0}, "structure_from_the_learned_potentials": {"cell_angstrom": [10.5, 10.5, 30.0], "elements": "O O O O O O Si O O O O Si O Si O O O O O O Si Si O O O Si O O Si Si O O Si O O O Si Si O O O Si O Si O Si O O O O O Si Si Si O O Si Si O Si O Si O Si O O O Si O O O Si O O O Hf O O O Hf Hf Hf O O O Hf Hf O O O O O O O O O O O Hf O O Hf O Hf O Hf O O Hf Hf O O Hf O O Hf Hf Hf O O O O O Hf Hf Hf O O O O O O Hf O O O Hf Hf O O Hf Hf O O O O O B Mo O O O B O O O O O O B O O Mo Mo O B O O O Mo", "tags": "10001101011011010100010001101011110100110100101110011000110110110010001012112222121121221212222111111221211221212112211222212111121221121112221211111111111111111111111111", "positions_angstrom": [[0.099, 5.485, 12.679], [0.661, 9.747, 8.321], [6.392, 0.08, 6.056], [7.056, 6.276, 7.946], [9.243, 1.035, 11.918], [6.584, 4.392, 9.776], [3.548, 4.322, 8.568], [1.186, 0.224, 12.846], [1.014, 5.761, 5.698], [1.794, 9.185, 10.749], [6.081, 7.95, 12.833], [2.032, 4.522, 5.997], [4.006, 6.784, 11.837], [6.551, 9.344, 10.095], [0.21, 8.219, 6.203], [8.627, 2.062, 9.596], [8.786, 9.761, 7.046], [3.615, 5.368, 9.772], [6.623, 9.384, 8.47], [3.448, 2.837, 9.215], [7.683, 5.137, 8.877], [4.656, 8.245, 12.058], [4.848, 4.446, 7.598], [6.923, 8.059, 6.12], [3.56, 4.6, 5.345], [10.332, 6.013, 9.652], [4.991, 4.258, 11.811], [0.083, 6.417, 8.109], [1.563, 10.261, 9.573], [8.781, 2.547, 8.07], [7.45, 8.096, 10.656], [2.49, 4.634, 12.075], [1.881, 9.25, 12.361], [3.451, 9.106, 12.785], [0.452, 0.403, 5.942], [0.609, 2.854, 12.214], [10.4, 6.648, 6.499], [6.131, 1.59, 6.623], [0.619, 4.684, 10.206], [8.845, 7.482, 12.767], [1.228, 3.154, 5.548], [0.932, 4.387, 11.796], [7.602, 1.926, 7.182], [0.953, 1.858, 6.509], [0.119, 7.198, 10.715], [5.069, 4.354, 5.992], [8.762, 5.753, 9.884], [5.055, 9.025, 10.677], [7.271, 2.839, 11.729], [2.431, 1.623, 7.118], [10.278, 2.245, 7.563], [0.338, 1.304, 11.843], [7.993, 1.556, 11.001], [3.51, 1.493, 8.311], [5.62, 2.829, 5.671], [5.017, 1.381, 7.777], [7.381, 7.27, 12.077], [6.549, 4.269, 11.404], [8.871, 6.285, 6.013], [3.794, 5.258, 11.385], [0.849, 1.019, 10.326], [7.275, 6.494, 6.354], [7.156, 5.653, 12.011], [10.356, 7.066, 12.325], [2.263, 4.556, 7.609], [8.531, 4.134, 7.938], [7.019, 0.292, 10.703], [10.399, 9.663, 6.875], [6.222, 5.468, 5.599], [3.064, 0.186, 9.12], [0.949, 8.077, 12.993], [7.186, 9.444, 6.935], [8.917, 7.263, 18.798], [4.058, 10.218, 24.643], [3.033, 4.371, 17.525], [9.266, 8.305, 20.524], [9.295, 2.572, 22.641], [7.555, 7.778, 24.597], [7.56, 10.221, 24.645], [5.806, 3.82, 24.225], [5.702, 2.906, 20.605], [7.557, 1.161, 23.12], [9.35, 9.928, 19.178], [7.664, 1.454, 20.977], [4.056, 2.526, 24.592], [0.81, 0.114, 19.275], [4.061, 6.406, 23.119], [9.308, 0.042, 22.831], [4.004, 9.263, 20.72], [4.055, 4.969, 24.651], [6.904, 4.339, 14.811], [2.301, 2.566, 22.64], [0.561, 4.965, 24.655], [9.303, 7.82, 22.64], [5.81, 0.043, 22.828], [2.512, 9.416, 18.775], [4.105, 6.777, 21.004], [2.319, 1.582, 19.186], [2.354, 2.986, 20.595], [9.643, 4.835, 19.622], [0.714, 9.017, 20.631], [5.81, 9.071, 24.217], [5.804, 2.569, 22.637], [0.92, 0.341, 15.515], [7.556, 4.97, 24.655], [7.469, 0.311, 19.274], [5.827, 1.659, 19.101], [0.551, 2.523, 24.596], [9.305, 3.82, 24.23], [7.748, 5.612, 19.39], [5.809, 5.29, 22.835], [7.503, 9.28, 20.746], [7.558, 6.409, 23.125], [9.629, 1.192, 14.943], [2.652, 6.582, 18.58], [2.311, 9.068, 24.218], [0.562, 6.403, 23.123], [5.72, 8.139, 20.512], [7.414, 4.022, 20.618], [2.317, 7.815, 22.633], [7.55, 2.527, 24.598], [4.065, 7.776, 24.591], [9.309, 5.293, 22.843], [2.476, 7.873, 20.389], [4.057, 1.157, 23.118], [9.394, 7.884, 16.893], [0.347, 1.443, 20.852], [7.53, 6.761, 21.01], [4.49, 7.871, 17.204], [0.566, 7.774, 24.59], [8.868, 2.191, 18.749], [2.309, 5.288, 22.833], [9.308, 9.072, 24.223], [7.793, 1.256, 16.981], [8.896, 6.157, 16.029], [0.559, 10.215, 24.648], [9.289, 2.958, 20.612], [4.112, 0.31, 19.278], [4.082, 1.441, 21.025], [2.306, 0.04, 22.829], [0.557, 1.155, 23.122], [2.307, 3.819, 24.225], [0.557, 3.987, 21.2], [5.81, 7.818, 22.633], [5.792, 9.656, 18.995], [4.069, 3.951, 20.361], [0.493, 0.492, 17.339], [8.509, 2.378, 17.435], [3.354, 2.761, 16.521], [2.402, 9.396, 15.747], [6.039, 6.922, 18.8], [6.853, 4.485, 17.934], [5.596, 7.079, 17.485], [9.892, 9.273, 15.385], [0.635, 6.43, 20.822], [6.266, 6.455, 16.47], [4.493, 3.258, 15.406], [4.025, 1.312, 17.258], [7.249, 10.383, 14.31], [0.454, 5.104, 20.26], [7.866, 9.205, 16.834], [0.823, 7.865, 17.308], [2.628, 7.909, 16.78], [8.354, 0.028, 15.561], [8.743, 3.467, 16.664], [2.457, 5.232, 18.451], [1.986, 2.111, 15.523], [1.573, 4.622, 19.32], [2.613, 6.656, 15.675], [7.513, 4.949, 16.247]]}, "structure_after_r2SCAN": {"cell_angstrom": [10.5, 10.5, 30.0], "elements": "O O O O O O Si O O O O Si O Si O O O O O O Si Si O O O Si O O Si Si O O Si O O O Si Si O O O Si O Si O Si O O O O O Si Si Si O O Si Si O Si O Si O Si O O O Si O O O Si O O O Hf O O O Hf Hf Hf O O O Hf Hf O O O O O O O O O O O Hf O O Hf O Hf O Hf O O Hf Hf O O Hf O O Hf Hf Hf O O O O O Hf Hf Hf O O O O O O Hf O O O Hf Hf O O Hf Hf O O O O O B Mo O O O B O O O O O O B O O Mo Mo O B O O O Mo", "tags": "10001101011011010100010001101011110100110100101110011000110110110010001012112222121121221212222111111221211221212112211222212111121221121112221211111111111111111111111111", "positions_angstrom": [[0.103, 5.526, 12.669], [0.661, 9.747, 8.321], [6.392, 0.08, 6.056], [7.056, 6.276, 7.946], [9.25, 1.036, 11.863], [6.58, 4.398, 9.774], [3.548, 4.322, 8.568], [1.195, 0.286, 12.794], [1.014, 5.761, 5.698], [1.78, 9.202, 10.746], [6.081, 7.986, 12.819], [2.032, 4.522, 5.997], [4.002, 6.814, 11.818], [6.551, 9.375, 10.091], [0.21, 8.219, 6.203], [8.627, 2.088, 9.597], [8.786, 9.761, 7.046], [3.618, 5.369, 9.772], [6.623, 9.384, 8.47], [3.448, 2.837, 9.215], [7.683, 5.137, 8.877], [4.654, 8.271, 12.046], [4.848, 4.446, 7.598], [6.923, 8.059, 6.12], [3.56, 4.6, 5.345], [10.326, 6.034, 9.651], [4.996, 4.287, 11.813], [0.083, 6.417, 8.109], [1.563, 10.27, 9.564], [8.781, 2.547, 8.07], [7.473, 8.148, 10.652], [2.492, 4.663, 12.082], [1.882, 9.289, 12.356], [3.454, 9.144, 12.763], [0.452, 0.403, 5.942], [0.592, 2.888, 12.168], [10.4, 6.648, 6.499], [6.131, 1.59, 6.623], [0.63, 4.722, 10.203], [8.844, 7.516, 12.761], [1.228, 3.154, 5.548], [0.935, 4.425, 11.79], [7.602, 1.926, 7.182], [0.953, 1.858, 6.509], [0.099, 7.234, 10.701], [5.069, 4.354, 5.992], [8.76, 5.762, 9.879], [5.057, 9.042, 10.661], [7.285, 2.872, 11.733], [2.431, 1.623, 7.118], [10.278, 2.245, 7.563], [0.334, 1.345, 11.779], [7.982, 1.582, 10.995], [3.51, 1.493, 8.311], [5.62, 2.829, 5.671], [5.017, 1.381, 7.777], [7.382, 7.311, 12.062], [6.552, 4.298, 11.404], [8.871, 6.285, 6.013], [3.797, 5.282, 11.388], [0.858, 1.052, 10.276], [7.275, 6.494, 6.354], [7.156, 5.702, 11.964], [10.353, 7.104, 12.312], [2.263, 4.556, 7.609], [8.531, 4.134, 7.938], [6.997, 0.335, 10.679], [10.399, 9.663, 6.875], [6.222, 5.468, 5.599], [3.064, 0.186, 9.12], [0.941, 8.122, 12.978], [7.186, 9.444, 6.935], [8.905, 7.641, 18.498], [4.028, 10.618, 24.341], [3.0, 4.748, 17.215], [9.226, 8.698, 20.227], [9.264, 2.972, 22.34], [7.524, 8.178, 24.296], [7.53, 10.621, 24.344], [5.775, 4.219, 23.924], [5.667, 3.303, 20.304], [7.526, 1.561, 22.819], [9.308, 10.312, 18.892], [7.622, 1.861, 20.686], [4.025, 2.925, 24.291], [0.777, 0.492, 18.994], [4.03, 6.806, 22.818], [9.277, 0.442, 22.53], [3.975, 9.663, 20.414], [4.024, 5.369, 24.349], [6.799, 4.681, 14.571], [2.27, 2.965, 22.339], [0.53, 5.365, 24.354], [9.272, 8.219, 22.338], [5.779, 0.442, 22.527], [2.481, 9.782, 18.471], [4.075, 7.179, 20.701], [2.291, 1.954, 18.884], [2.317, 3.365, 20.292], [9.618, 5.218, 19.325], [0.68, 9.397, 20.338], [5.779, 9.471, 23.916], [5.773, 2.969, 22.336], [0.872, 0.691, 15.259], [7.525, 5.37, 24.353], [7.435, 0.708, 18.995], [5.788, 2.053, 18.802], [0.52, 2.923, 24.294], [9.274, 4.22, 23.928], [7.726, 6.005, 19.102], [5.778, 5.69, 22.534], [7.463, 9.682, 20.46], [7.527, 6.809, 22.824], [9.569, 1.512, 14.67], [2.643, 6.95, 18.279], [2.281, 9.468, 23.917], [0.531, 6.803, 22.821], [5.689, 8.542, 20.213], [7.38, 4.429, 20.332], [2.286, 8.214, 22.332], [7.519, 2.927, 24.297], [4.034, 8.176, 24.289], [9.278, 5.693, 22.542], [2.443, 8.256, 20.09], [4.027, 1.556, 22.816], [9.39, 8.198, 16.582], [0.317, 1.84, 20.549], [7.519, 7.165, 20.71], [4.482, 8.243, 16.902], [0.535, 8.174, 24.288], [8.823, 2.573, 18.469], [2.278, 5.687, 22.531], [9.278, 9.472, 23.922], [7.755, 1.568, 16.733], [8.902, 6.468, 15.733], [0.528, 10.614, 24.347], [9.258, 3.359, 20.322], [4.083, 0.702, 18.966], [4.049, 1.839, 20.719], [2.275, 0.439, 22.528], [0.526, 1.555, 22.821], [2.276, 4.219, 23.924], [0.532, 4.379, 20.916], [5.78, 8.218, 22.332], [5.766, 10.046, 18.69], [4.029, 4.339, 20.055], [0.439, 0.865, 17.075], [8.461, 2.714, 17.153], [3.287, 3.147, 16.198], [2.37, 9.765, 15.489], [6.026, 7.315, 18.509], [6.823, 4.873, 17.654], [5.597, 7.469, 17.19], [9.881, 9.622, 15.127], [0.614, 6.81, 20.517], [6.293, 6.854, 16.186], [4.372, 3.619, 15.018], [3.993, 1.724, 16.947], [7.183, 10.728, 14.041], [0.433, 5.483, 19.962], [7.838, 9.49, 16.501], [0.811, 8.196, 17.02], [2.616, 8.272, 16.504], [8.292, 0.357, 15.292], [8.667, 3.784, 16.357], [2.434, 5.603, 18.152], [1.887, 2.496, 15.258], [1.542, 4.998, 19.015], [2.608, 7.039, 15.376], [7.485, 5.299, 15.97]]}, "run_times": ["melt and quench of 2 cells with the learned potential PET-MAD, 64 runs (170 atoms): 2,168 to 5,358 s each on 4 vCPUs (AMD EPYC, Intel Xeon).", "r²SCAN relaxation, 128 runs (170 atoms): 112 to 1,341 s each on 16 vCPUs (AMD EPYC, Intel Xeon).", "HSE06 single point, 4 runs (170 atoms): 652 to 922 s each on 16 vCPUs (AMD EPYC, Intel Xeon)."]}